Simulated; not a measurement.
{"film": "amorphous In–Zn oxide (In:Zn = 2:1)", "defect": "an oxygen vacancy", "series": "Oxygen vacancies in amorphous In–Zn oxide (In:Zn = 2:1), from site to site", "method": "Plane-wave PAW DFT in our DFT code, at the one k-point (¼, ¼, ¼) and at the film's own fixed lattice. r²SCAN found the structures, with the middle of a smooth cutoff at 330 eV in the searches and then at 540 eV. HSE06, DD-PBE0 and HISS are single points at those structures, at 510 eV. DD-PBE0 has 1/ε∞ = 0.246 of exact exchange, by the film's calculated ε∞, and HISS is a double range-separated hybrid. An even number of electrons was relaxed without spin, and then tested for a lower magnetic state in r²SCAN, but in the hybrids only at saddles with a narrow gap. \"HSE06, relaxed\" is no single point, but has each structure converged again in HSE06. At each charge DFT relaxed starting structures about the site, and for a full shell that stayed there a learned potential proposed more. The lowest form at the site was taken, which needn't be the lowest in the cell. Where hops were searched, it then settled, step by step, into any lower minimum that it reaches with its electrons kept, either over less than 0.2 eV or, if that minimum is no hop away, by a way no higher than its lowest hop. Values are for the settled form unless they say otherwise. A vacancy lies at that O site of the perfect film which is left over when all O are matched to those by the least movement, so it can move while trapped electrons stay on some of the same metals. An ionised one often settles at another site, and its main level then includes that move. Annealing, which wasn't done, would let an ionised one find lower sites and the glass close up further about it, and so raise its levels. A formation energy has the Fermi level at the conduction edge, counts O from ½O₂ and H from ½H₂ at rest, and has Kumagai and Oba's correction for a charge's images. A level (q/q′) is the Fermi level at which those charges tie. Levels are counted from the same method's conduction edge in the perfect cell, with its atoms at rest, so a negative one is in the gap and a positive one in the band. That edge is at Γ, from a 2×2×2 mesh. Electrons that spread over more than a quarter of the atoms are the band's, and give no value. Atoms' shares and charges, lengths and harmonic wavenumbers are r²SCAN's. A free energy adds the ideal gas and three modes for each atom that comes or goes, and no other change in the film's vibrations or edges. To see whether the glass itself had relaxed, each full shell's form was undone, with any missing O put back in the best of up to 25 holes. A form one hop away wasn't, and may include such a gain. It's the end of one of the lowest few hops, and others may end lower. In, Ga and Zn count as bonded to O within 2.65, 2.35 and 2.5 Å, and to H within 2.45, 2.2 and 2.25. A bond to O is broken or made if it passes that by 0.15 Å on both sides. Coordinates are in Å from the O, the vacant site, the H or the middle of two H.", "film's_making": "The film is modelled by 8 cubic, periodic and stoichiometric cells of 168 atoms, with no surface and no hydrogen of their own. A learned potential cooled each from a melt, at 30 K/ps from 1,900 to 700 K, at no pressure. Most compositions were cooled more slowly, but those like this one then tend to crystallise. r²SCAN relaxed the cells to zero pressure, though a cube keeps a shear stress of about 1 GPa, and aged them: it put a vacancy (neutral, and +2) or a proton at each O, or a hydride beside each metal atom, relaxed, undid that and relaxed again, and kept any form that was over 0.04 eV lower with no O–O or metal–metal bond. A wider search can still find lower ones. A sputtered or ALD film isn't made so, and its structure may differ.", "known_errors": "At 34 sites r²SCAN's search was repeated with twice the effort and another seed. Of their 60 forms, 49 kept their energy within 0.05 eV. Seven came out lower, by up to 0.4 eV (about 30% of r²SCAN's gap), and four higher, by up to 0.75. Forms in five compositions were relaxed again in cells eight times as large, in r²SCAN at the lower cutoff and with no new search. Some bare vacancies then gave their electrons to the band, and fell by 0.4 to 1.5 eV (30% of r²SCAN's gap or more), so the small cell can hold forms that a film wouldn't. They were all three neutral ones whose filled level lay within 0.3 eV of the conduction edge, three of 13 from there to 0.7, and seven of nine at +1 within 0.6, but none of 13 deeper forms. With electrons kept at the defect, 39 levels moved by 0.05 eV (root mean square; 4% of that gap), and 81 formation energies by 0.06, but 20 others, in which more than five atoms move over 0.5 Å, by 0.18 (15%). At the same structures, 16 r²SCAN levels differed in VASP by 0.04 eV, and 40 formation energies by 0.07 (root mean squares; 3 and 5% of the gap). From each method's conduction edge, 29 levels lay on average 0.57 eV higher in r²SCAN than in the RPA with G₀W₀'s edge, and 0.40 higher in HSE06 (19 and 14% of G₀W₀'s gap). DD-PBE0's and HISS's differed from the RPA's by 2 and 5% of it (root mean squares), though their gaps are 17% wider. Where the ionised vacancy barely stays at its site, how far it settles depends on the search. ", "lab_check": "We found no measured thermodynamic level or formation energy of this defect in an amorphous film, so those and their trends with composition are unchecked. In crystalline ZnO, each method makes the vacancy deep, with no stable +1 charge, as is observed. Its filled level's depth there was 32% (1.0 eV) less than its absorption peak's energy in HSE06, which misses our bar of 0.8 eV, and 9 to 11% less in DD-PBE0 and HISS. With no bar set, 53 neutral vacancies' filled levels in amorphous InGaZnO₄ were compared with the mean optical depths of states in two sorts of transistor, which were put down to vacancies only by comparison with DFT. On average HSE06's were 17 and 31% too shallow, DD-PBE0's 36 and 13% too deep, and HISS's within 15%. HSE06's gap of amorphous InGaZnO₄ is 21% under measured ones, and DD-PBE0's and HISS's are 8 to 9% over.", "cell": {"atoms": "In48 Zn24 O96", "side_Å": 13.03, "film's_density_g/cm³": 6.48}, "site": "cell 3, site 156 (In3Zn), an O that was chosen at random, apart from its cell's others, but its defect then led to a lower form of the cell, in which it needn't be a typical one", "that_O_in_the_perfect_film": {"its_metals_(and_how_many_O_each_has)": "In at 2.09 Å (5 O), Zn at 2.19 Å (5 O), In at 2.19 Å (5 O), In at 2.19 Å (6 O)", "Bader_charge_e": -1.29, "electron's_potential_energy_over_the_mean_at_O_eV": -0.19, "atoms_within_3.5_Å_xyz": "O 0.00 0.00 0.00; In 0.28 1.90 -0.83; Zn -1.78 -1.22 0.38; In 0.64 -1.11 -1.77; In 0.62 -0.14 2.10; O -0.79 -2.48 -0.97; O 1.74 0.72 -2.17; O -1.07 -1.64 2.26; O -2.92 0.16 1.12; O -0.65 1.35 2.83; O -1.18 2.98 0.24; O 2.36 1.18 1.99; Zn -2.84 1.95 0.50; O 2.20 -1.70 2.10"}, "cell's_gap_eV": {"r²SCAN": 0.88, "HSE06": 1.9, "DD-PBE0": 2.55, "HISS": 2.79, "HSE06, relaxed": 1.95}, "calculated_static_permittivity_in_the_correction": 14.2, "charges": [{"charge": "+2", "starting_structures": "28, of which 13 went to another place or bonding", "has_settled_at_another_O_site": {"its_metals_(and_how_many_O_each_has)": "In at 2.16 Å (5 O), In at 2.18 Å (5 O), In at 2.27 Å (6 O), In at 2.31 Å (5 O)", "Bader_charge_e": -1.29, "electron's_potential_energy_over_the_mean_at_O_eV": 0.15}, "from_the_chosen_site_Å": 2.87, "film's_change": {"furthest_move": "O by 2.68 Å", "move_over_0.5_Å": "6 O, 1 In and 1 Zn", "bonds_broken": "7 In–O and 2 Zn–O", "bonds_made": "3 In–O and 4 Zn–O"}, "atoms_within_3.5_Å_xyz": "O -1.18 -0.86 -1.21; In -1.59 1.10 1.38; In -1.08 -2.21 0.31; In 1.92 0.96 1.32; O 0.21 2.04 1.58; O -1.51 -0.84 2.04; In -1.06 0.99 -2.26; O -2.02 1.81 -0.52; O 2.55 1.18 -0.58; O 0.59 -3.26 0.91; O 2.58 -0.76 2.14; O 0.65 2.10 -2.67; Zn 2.34 -2.34 1.08; O 2.82 -1.94 -0.71", "formation_energy_eV": {"r²SCAN": 1.85, "HSE06": 1.78, "DD-PBE0": 2.37, "HISS": 2.6, "HSE06, relaxed": 1.83}, "of_which_the_images'_correction_in_r²SCAN_eV": 0.33, "a_lower_form_one_hop_away": {"hop": "the vacancy moves", "barrier_in_r²SCAN_eV": 0.75, "formation_energy_eV": {"r²SCAN": 1.75, "HSE06": 1.83, "DD-PBE0": 2.41, "HISS": 2.76, "HSE06, relaxed": 1.86}}, "formation_energy_at_the_chosen_site,_before_it_settles_eV": {"r²SCAN": 2.97, "HSE06": 3.04, "DD-PBE0": 3.63, "HISS": 4.01, "HSE06, relaxed": 3.09}}, {"charge": "+1", "starting_structures": "4, of which 4 gave electrons to the conduction band", "no_form": "r²SCAN found none here, and the hybrids weren't tried."}, {"charge": "0", "starting_structures": "35, of which 10 gave electrons to the conduction band", "trapped_electrons": {"of_the_highest_filled_level": "In with 4 O has 26% (and gains 0.77 e), In with 5 O has 8% (and gains 0.24 e)", "closest_of_those_metals": "In–In at 3.30 Å, against 3.58 in the perfect film"}, "film's_change": {"furthest_move": "O by 0.50 Å", "bonds_broken": "1 In–O", "bonds_made": "1 In–O"}, "atoms_within_3.5_Å_xyz": "In 0.21 1.54 -0.71; In 0.64 -0.14 2.10; Zn -1.87 -1.35 0.43; In 0.71 -1.40 -2.16; O -0.79 -2.36 -0.96; O 1.76 0.48 -2.30; O -1.01 -1.64 2.22; O -2.91 0.12 1.11; O -1.15 2.94 0.29; O -0.65 1.32 2.84; O 2.40 1.15 2.03; O 1.83 2.84 -0.60; Zn -2.80 1.93 0.52; O 2.21 -1.71 2.10", "trapped_electrons'_Kohn–Sham_level_eV": {"r²SCAN": -0.11, "HSE06": -0.51, "DD-PBE0": -1.11, "HISS": -0.89, "HSE06, relaxed": -0.65}, "formation_energy_eV": {"r²SCAN": 3.59, "HSE06": 3.41, "DD-PBE0": 3.43, "HISS": 3.87, "HSE06, relaxed": 3.4}}], "level_(+2/0)_from_the_conduction_edge_eV": {"r²SCAN": 0.87, "HSE06": 0.82, "DD-PBE0": 0.53, "HISS": 0.63, "HSE06, relaxed": 0.78}, "that_level_with_the_lower_forms_one_hop_away_eV": {"r²SCAN": 0.92, "HSE06": 0.79, "DD-PBE0": 0.51, "HISS": 0.55, "HSE06, relaxed": 0.77}, "stable_charge_at_the_conduction_edge,_before_any_hop": {"r²SCAN": "+2", "HSE06": "+2", "DD-PBE0": "+2", "HISS": "+2", "HSE06, relaxed": "+2"}, "those_methods_agree_on_it": true, "levels_with_every_charge_at_the_chosen_site_eV": {"(+2/0)": {"r²SCAN": 0.31, "HSE06": 0.18, "DD-PBE0": -0.1, "HISS": -0.07, "HSE06, relaxed": 0.16}}, "notes": ["Adding this defect and undoing it lowered the cell by 0.10 eV in r²SCAN, so the search began again from the lower cell, in which the chosen O may have moved, and all values are counted from that.", "At charge 0, in r²SCAN, the highest filled level lies over the conduction edge or within 0.3 eV of it, so in a larger cell the band may take its electrons.", "At charge 0, r²SCAN's search found a way under 0.2 eV high on which it gives electrons to the conduction band."], "note_on_the_runs": "A run of rough relaxations has up to four, with the time of all and the steps of the longest.", "run_times": ["rough r²SCAN relaxations of a search, in our DFT code, 16 runs (167 to 168 atoms): 55 to 839 s each on 4 vCPUs (AMD EPYC, Intel Xeon).", "relaxations with a learned potential, and not DFT, 3 runs (167 atoms): 6 to 10 s each on one shared H100.", "rough r²SCAN relaxations of a search, in our DFT code, 41 runs (167 to 168 atoms): 37 to 704 s each on 8 vCPUs (AMD EPYC).", "r²SCAN relaxation and single point, in our DFT code, 6 runs (167 to 168 atoms): 217 to 281 s each on 8 vCPUs (AMD EPYC).", "single points in HSE06, DD-PBE0, HISS, with the search for lower states, in our DFT code, 4 runs (167 to 168 atoms): 37 to 54 s each on one H200.", "HSE06 relaxation and single point, in our DFT code, 4 runs (167 to 168 atoms): 19 to 29 s each on one H200.", "the molecule O₂ in each method, in our DFT code (2 atoms): 246 s on 8 vCPUs (AMD EPYC).", "r²SCAN force constants by finite differences, in our DFT code (168 atoms): 270 s on 8 vCPUs (AMD EPYC).", "single points in r²SCAN, HSE06, DD-PBE0, HISS, with the search for lower states, in our DFT code (168 atoms): 125 s on one H200.", "single points in HSE06, with the search for lower states, in our DFT code (168 atoms): 38 s on one H200."]}